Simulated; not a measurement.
{"formula": "Zr2V4Zn3C3", "space_group": "C2/c", "property": "magnetic ground state among collinear orders", "method": {"name": "r²SCAN", "program": "dft", "known_error": "On metals of V to Ni other than oxides and halides in our tests, it told rightly whether a magnet has a net moment or is an antiferromagnet in 82 of 96, made strong magnets' net moments 14% too large on average, and gave moments to 13 of 22 that have no magnetic order. Its competing phases and elements may have used any of our builds. Put on one zero, their energies agreed within 0.13 meV per atom in nine of ten, but about one magnetic run in fifty ended in another state."}, "notes": ["The moments are spins alone, and a site's is that within a sphere whose radius is about 0.4 of its atom's shortest bond.", "A label such as V1 counts that element's sites, in the structure's order."], "caution": "Some of these results are doubtful; see the notes after them.", "values": {"magnetic_order": "ferromagnetic", "kind_of_order_is_decided_in_this_method": false, "net_moment_μB_per_formula_unit": 0.92, "magnetisation_T": 0.069, "site_moments_μB": {"Zr": 0.08, "V1": 0.09, "V2": 0.08}, "spin_polarisation_at_fermi_level_percent": -10, "list_of_orders": [{"order": "parallel spins", "energy_meV_per_magnetic_atom": 0}, {"order": "no moments", "energy_meV_per_magnetic_atom": 5.3}]}, "structure": {"cell": {"a": 9.068, "b": 5.227, "c": 13.434, "beta": 103.17}, "sites": [["Zr", "8f", 0.0413, 0.0801, 0.8859], ["V", "8f", 0.1093, 0.4065, 0.0766], ["V", "8f", 0.229, 0.4215, 0.4234], ["Zn", "4e", 0, 0.4282, 0.25], ["Zn", "8f", 0.2452, 0.1602, 0.2519], ["C", "4c", 0.25, 0.25, 0], ["C", "8f", 0.086, 0.2583, 0.4999]], "relaxed_in": "r²SCAN", "starting_structure": "a calculated one from the Open Quantum Materials Database"}, "ground_state": {"method": "r²SCAN", "program": "dft", "energy_above_hull_meV_per_atom": 0}, "notes_on_the_results": {"notes": ["By their coarse meshes of k-points, the list's energies can be several meV off.", "The polarisation is averaged over about 0.1 eV, and is negative since it favours the minority spin.", "The magnetic order is undecided, since a rougher run with opposed spins, which are slight within the atomic spheres, ended near or below parallel spins and wasn't followed up. The values are for the lowest of the other states. DFT often gives a metal weak moments that the real one lacks, so this one's may not be real.", "No state is clearly lower than this one, of those found from nine collinear starts. The list's distances and energies, per Zr or V atom, are from rougher runs with fewer k-points, on the structure relaxed from parallel spins. With the two compared states relaxed and with the full k-points, the best other state lies 5.0 meV per Zr or V atom higher. One rougher run, whose opposed spins are slight within the atomic spheres, ended 1.0 meV per Zr or V atom above parallel spins, and isn't counted among the other states. So parallel spins may lead by less or not at all."]}}